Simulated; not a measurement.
{"formula": "LiAg2Br2Cl", "space_group": "Cmc2_1", "property": "effective masses", "method": {"name": "r²SCAN+rVV10 without spin–orbit coupling or phonons, as the bare bands' conductivity masses, averaged over each edge's carriers at 300 K", "program": "The DFT code and BoltzTraP2 26.3.1", "known_error": "In our tests against HSE06 with spin–orbit coupling, r²SCAN's mean masses were 8% off for the electrons of 12 semiconductors and 13% off for the holes of nine, which were mostly too light."}, "notes": ["A carrier's mass is the harmonic mean over directions.", "The distance to the next band is the least at one k-point, among the states within 0.1 eV of the edge.", "The remaining notes are on the crystal's structure and ground state.", "r²SCAN+rVV10 puts Cu's and Ag's filled d levels too high, so such a compound's gap is typically 1 to 2 eV too narrow, and can close."], "values": {"electron_mass_mₑ": 0.35, "electron_masses_by_direction_mₑ": {"along b": 0.34, "along a": 0.35, "along c": 0.36}, "electron_density_of_states_mass_mₑ": 0.34, "effective_density_of_conduction_states_at_300_K_per_cm3": 5.1e+18, "conduction_bottom_at": "Γ", "distance_to_the_next_conduction_band_eV": 1.64, "hole_mass_mₑ": 1.9, "hole_masses_by_direction_mₑ": {"along a": 1.6, "along b": 1.6, "along c": 3.6}, "hole_density_of_states_mass_mₑ": 2.4, "effective_density_of_valence_states_at_300_K_per_cm3": 9.3e+19, "valence_top_at": "Γ", "distance_to_the_next_valence_band_eV": 0.0}, "structure": {"cell": {"a": 12.759, "b": 7.376, "c": 6.665}, "sites": [["Li", "4a", 0, 0.1474, 0], ["Ag", "8b", 0.1568, 0.3259, 0.4715], ["Br", "8b", 0.1563, 0.3211, 0.8798], ["Cl", "4a", 0, 0.1366, 0.3485]], "relaxed_in": "r²SCAN+rVV10", "starting_structure": "a calculated one from the Alexandria database"}, "ground_state": {"method": "r²SCAN+rVV10", "program": "dft", "energy_above_hull_meV_per_atom": 81, "magnetic_order": "none"}, "run_times": {"this_property": ["r²SCAN+rVV10 single point with band energies, 5 runs (12 atoms, 36 k-points): from 5 s (bands at 39 k-points) to 44 s (bands at 320 k-points) on 16 vCPUs, summing to 1.9 min.", "r²SCAN+rVV10 single point with band energies (12 atoms, 36 k-points, bands at 27 k-points): 33 s on 4 vCPUs (Intel Xeon).", "BoltzTraP2, band interpolation and Boltzmann transport (12 atoms, 7 bands, 316 irreducible k-points): 13 s on 4 vCPUs (AMD EPYC).", "Together these used 33 vCPU-minutes."]}}